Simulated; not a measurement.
{"formula": "Ba3CoRu2O9", "space_group": "Cmcm", "property": "orbital make-up of the electronic states", "method": {"name": "r²SCAN+U (U = 2.3 eV on Co), with Löwdin's projections of the states", "program": "our DFT code", "known_error": "In our tests on eleven compounds of Cr to Ni, VASP's U, which acts on other orbitals than our DFT code's, gave the d states 1 to 9 points more of the valence edge, in one made the lowest empty state another band's, and moved the d states' centre up by up to 0.4 eV and the anion's p down by up to 0.6 in the five where those were compared, while another choice of orbitals often changes a share by 10 to 60% of itself."}, "notes": ["Our DFT code projects the states on free atoms' orbitals, made orthogonal by Löwdin's method, and our own script averages over energy, so counts and shares are approximate.", "A shell's centre is the mean energy of the middle 80% of its filled states, over all its element's atoms, and its marks are the means around their 10% and 90% points. Its count includes its share of the bonds, so a formally empty shell has one too.", "What a shell has below the lowest energy that is counted, as in the 2s bands of N, O and F, is left out, so its count can be short.", "Energies are from the valence-band top, and states are counted down to −12 eV, or −17 for Ba 5p. A shell may have gaps between its marks, so its centre is a mean and needn't be a level. Weight in a distant band can pull a mark far out, and the centre too.", "The U lowers the filled states of the shell that it acts on and raises the empty ones, so these figures depend on its size.", "The shares of the highest filled and the lowest empty state are means over any states that are degenerate with them. Those within 0.3 eV can differ, since a flatter band nearby can outweigh that state.", "The rest of the states lies in shells that aren't named, such as most elements' outer s, or in no orbital, as between the atoms. Most metals' empty p shells aren't projected on, so their neighbours' counts and shares take in part of that weight.", "The empty d shell of Ba is projected on for the shares, and not for the counts.", "The d shell of Ba is wide enough to take in part of the neighbours' states, so its weight in the filled states can be too high.", "These states are calculated without spin–orbit coupling, which would split Ba 5p.", "The remaining notes are on the crystal's structure and ground state.", "The crystal's structure is within 0.1 Å of space group P6_3/mmc.", "r²SCAN+U can choose the wrong magnetic order, or give one to a crystal that really has none.", "With a U, an order of the d orbitals can distort a crystal far more than it really does."], "caution": "The crystal's structure or ground state is in some doubt; see the notes after the results.", "structure": {"cell": {"a": 5.778, "b": 9.979, "c": 14.2}, "sites": [["Ba", "4c", 0, 0.0026, 0.25], ["Ba", "8f", 0, 0.3352, 0.0892], ["Co", "4a", 0, 0, 0], ["Ru", "8f", 0, 0.331, 0.6543], ["O", "4c", 0, 0.5184, 0.25], ["O", "8f", 0, 0.1671, 0.5855], ["O", "8g", 0.2266, 0.7435, 0.25], ["O", "16h", 0.2409, 0.4113, 0.5824]], "relaxed_in": "r²SCAN+U (U = 2.3 eV on Co)", "starting_structure": "a calculated one from the Materials Project"}, "values": {"filled_shells": {"Ba 5p": {"electrons_per_atom": 5.9, "centre_eV": -11.32, "lower_mark_eV": -11.6, "upper_mark_eV": -10.2}, "Co 3d": {"electrons_per_atom": 7.1, "centre_eV": -3.12, "lower_mark_eV": -5.7, "upper_mark_eV": -0.6}, "Ru 4d": {"electrons_per_atom": 5.7, "centre_eV": -4.25, "lower_mark_eV": -6.2, "upper_mark_eV": -0.4}, "O 2p": {"electrons_per_atom": 5.1, "centre_eV": -3.02, "lower_mark_eV": -5.8, "upper_mark_eV": -0.9}}, "shares_within_0.3_eV_of_the_valence_band_top_percent": {"O 2p": 50, "Ru 4d": 33, "Co 3d": 13, "Ba 5d": 3, "the rest": 2}, "shares_within_0.3_eV_of_the_conduction_band_bottom_percent": {"Ru 4d": 59, "O 2p": 33, "Ba 5d": 4, "Co 3d": 2, "the rest": 3}, "shares_of_the_highest_filled_state_percent": {"O 2p": 45, "Co 3d": 27, "Ru 4d": 23, "Ba 5d": 2, "the rest": 2}, "shares_of_the_lowest_empty_state_percent": {"Ru 4d": 57, "O 2p": 27, "Co 3d": 9, "Ba 5d": 4, "the rest": 3}}, "ground_state": {"method": "r²SCAN+U", "program": "our DFT code", "energy_above_hull_meV_per_atom": 0, "magnetic_order": "antiferromagnetic"}, "notes_on_the_results": {"notes": ["The highest energy at which Ba 5p holds most of the states is −11.00 eV, and the next band begins 4.40 eV above that.", "The remaining notes are on the crystal's structure and ground state.", "The crystal's relaxation began in space group P6_3/mmc with 30 atoms in the primitive cell, and didn't keep that symmetry.", "The electrons with a U may settle in several states, and this is the lowest that a search found in this cell.", "The crystal has moments on Ru, which has no U, and in our tests on such compounds the gap in r²SCAN+U was typically a third of HSE06's.", "The ground state leaves out spin–orbit coupling, which is strong on Ru, and can change or remove the moments, and with them the order and any gap."]}, "run_times": {"this_property": ["Our DFT code, r²SCAN+U single point with density of states, 2 runs (60 atoms, 45 k-points, 240-point k-mesh for the density of states, spin-polarised): 9.0 to 9.5 min each on 16 vCPUs (AMD EPYC).", "Of these, the runs added for the analysis of the shells (methods run: r²SCAN+U) used 2.5 vCPU-hours.", "Of these, the runs added for the analysis of the band edges (methods run: r²SCAN+U) used 2.4 vCPU-hours.", "A calculation may also rest on runs that weren't added for it."]}}